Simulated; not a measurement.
{"formula": "FeSi", "space_group": "P2_13", "property": "relaxed structure and ground state", "method": {"name": "revPBE", "program": "dft", "in_general": "The crystal is relaxed with density functional theory in a plane-wave PAW code, using revPBE, a GGA functional, with spin. DFT starts from a learned potential's guess (PET-MAD or PET-OMat) where that lies near the starting structure, and from the starting structure too where the guess goes far. A few collinear magnetic orders are tried wherever a moment survives, and the relaxation keeps the starting symmetry unless such an order lowers it. All this is at 0 K, for perfectly ordered crystals, without zero-point energy, spin–orbit coupling, a Hubbard U or long-range dispersion forces."}, "structure": {"cell": {"a": 4.467}, "sites": [["Fe", "4a", 0.1141, 0.1141, 0.1141], ["Si", "4a", 0.4093, 0.4093, 0.4093]], "relaxed_in": "revPBE", "starting_structure": "a calculated one from the Materials Project", "before_relaxation": {"space_group": "P2_13", "cell": {"a": 4.402}, "sites": [["Fe", "4a", 0.1131, 0.1131, 0.1131], ["Si", "4a", 0.4087, 0.4087, 0.4087]]}}, "values": {"volume_Å3_per_atom": 11.14, "density_g_per_cm3": 6.25, "formation_energy_eV_per_atom": -0.462, "band_gap_eV": 0.16, "least_direct_gap_eV": 0.18, "magnetic_order": "none"}, "notes_on_the_results": {"notes": ["Relaxed FeSi: space group P2_13, 8 atoms in the primitive cell, 11.14 Å³ per atom, 6.25 g/cm³", "Neighbours: Fe has 7 Si (1 at 2.28, 3 at 2.32 and 3 at 2.51 Å) and 6 Fe at 2.74 Å. Si has 7 Fe (1 at 2.28, 3 at 2.32 and 3 at 2.51 Å). The shortest Si–Si distance is 2.77 Å.", "Formation energy: −0.462 eV per atom, from ferromagnetic bcc Fe (space group Im-3m) and Si (space group Fd-3m).", "Magnetism: no moments. No lower state came from starting with parallel or opposed spins.", "Band gap (revPBE): 0.16 eV, indirect, from a point near k = (0.29, 0.07, 0.07) to a point near k = (0.31, 0, 0.21). At their nearest, the two edges' k-points lie 0.23 Å⁻¹ apart. The least direct gap is 0.18 eV, at a point near k = (0.36, 0.14, 0.02). Here k is in the reciprocal axes of the conventional cell."]}, "run_times": {"this_calculation": ["revPBE single point, 14 runs: from 2 s (8 atoms, 128 k-points, spin-polarised, light settings) to 3.0 min (16 atoms, 64 k-points, spin-polarised, light settings) on 4 vCPUs, summing to 9.2 min.", "revPBE single point, 5 runs (16 atoms, spin-polarised, light settings): from 33 s to 5.5 min (both of those: 216 k-points) on 16 vCPUs (Intel Xeon), summing to 11 min.", "revPBE relaxation, 3 runs (8 atoms): from 33 s (250 k-points, 6 steps) to 2.1 min (432 k-points, spin-polarised, 9 steps) on 4 vCPUs, summing to 4.1 min.", "revPBE relaxation, 2 runs (16 atoms, 6×6×6 k-mesh, spin-polarised, 8 steps): 2.3 to 5.3 min each on 16 vCPUs (Intel Xeon).", "revPBE single point with band energies, 2 runs (8 atoms, 250 k-points): 5 s (bands at 53 k-points) and 6 s (bands at 100 k-points) on 4 vCPUs (AMD EPYC).", "Together these used 5.9 vCPU-hours."]}}